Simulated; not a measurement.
{"formula": "CsBaVS4", "space_group": "Pnma", "property": "refractive index and optical absorption", "method": {"name": "r²SCAN+rVV10 by independent particles, moved to HSE06's gap, without excitons, local fields, phonons or spin–orbit coupling", "program": "dft", "known_error": "In our tests on 54 crystals with direct gaps over 1.2 eV, it missed the refractive index measured below the gap by 3% on average, while Abbe numbers were about a quarter too high, and absorption near the edge was often only half the measured."}, "notes": ["The onsets share the error of HSE06's gap. We have no test on such crystals, and in our tests on other compounds of early transition metals HSE06 was usually wider than the measured gap, mostly an edge of absorption, by 0.4 to 1.0 eV.", "Coordinates of k are in the reciprocal axes of the conventional cell.", "The remaining notes are on the crystal's structure and ground state.", "The gap in r²SCAN+rVV10 is typically 20 to 30% too narrow, by our tests."], "structure": {"cell": {"a": 11.838, "b": 6.819, "c": 10.017}, "sites": [["Cs", "4c", 0.0657, 0.25, 0.1313], ["Ba", "4c", 0.1524, 0.25, 0.5941], ["V", "4c", 0.3289, 0.25, 0.8802], ["S", "4c", 0.4203, 0.25, 0.0647], ["S", "4c", 0.4395, 0.25, 0.7103], ["S", "8d", 0.2226, -0.0021, 0.8662]], "relaxed_in": "r²SCAN+rVV10", "starting_structure": "a calculated one from the Materials Project"}, "values": {"refractive_index_at_long_wavelengths": 2.31, "electronic_permittivity": 5.34, "refractive_index_at_589_nm": 2.54, "refractive_index_at_589_nm_by_polarisation": {"along a": 2.52, "along b": 2.6, "along c": 2.51}, "birefringence_at_long_wavelengths": 0.033, "birefringence_at_589_nm": 0.091, "abbe_number": null, "onset_of_direct_absorption_at_1_per_μm_eV": 2.56, "onset_above_band_gap_eV": 0.15, "onset_of_direct_absorption_at_10_per_μm_eV": 2.84, "direct_absorption_at_589_nm_per_μm": 0, "efficiency_of_an_ideal_solar_cell_0.5_μm_thick_by_direct_absorption_percent": 11.3}, "ground_state": {"method": "r²SCAN+rVV10", "program": "dft", "energy_above_hull_meV_per_atom": 0, "magnetic_order": "none"}, "notes_on_the_results": {"notes": ["Every transition is moved up by 0.72 eV, which makes the least direct gap 2.42 eV, as in HSE06. That is also its band gap, to within 0.02 eV.", "The transition across r²SCAN+rVV10's least direct gap, at a point near k = (0, 0, 0.3), is weak: its Kane energy 2|p|²/m is 0.03 eV, as a mean over polarisations (0.00 along a, 0.08 along b and 0.00 along c). That is summed over the 2 transitions within about 0.03 eV of the lowest. The first transition at that point whose mean Kane energy is 1 eV or more lies 1.61 eV higher.", "Some polarisation reaches 1 per μm at 2.52 eV, and at 2.76 eV all of them do, a spread of 0.24 eV. By axis, it is first reached at 2.76 eV along a, 2.52 eV along b and 2.65 eV along c.", "Up to 9 eV, the mean ε₂, smoothed, has peaks of 5.4 at 4.4 eV and 5.4 at 5.5 eV.", "The mean index rises by 0.3657 from 656 to 486 nm, for an Abbe number of 4.2, which doesn't count, since the crystal absorbs at or near those wavelengths.", "Sunlight (AM1.5G) offers 7.3 mA/cm² above the band gap of 2.41 eV, of which a film 500 nm thick on a mirror, with no reflection at its front, absorbs 5.8. With only the radiative loss of a perfect absorber with that gap, a film's efficiency would be 11.3%."]}, "run_times": {"this_property": ["HSE06 single point with band energies (28 atoms, 12 k-points, bands at 8 k-points): 34 s on 32 vCPUs (AMD EPYC).", "r²SCAN+rVV10 single point with independent-particle optics, 2 runs (28 atoms, 24 k-points): 39 s (1 k-point for the optics, 92 empty bands) and 12 min (182 empty bands) on 16 vCPUs (AMD EPYC).", "Together these used 3.8 vCPU-hours."]}}